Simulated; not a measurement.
{"formula": "HgFePuO6", "space_group": "P-31c", "property": "effective masses", "method": {"name": "r²SCAN+U without spin–orbit coupling or phonons, as the bare bands' conductivity masses, averaged over each edge's carriers at 300 K", "program": "The DFT code and BoltzTraP2 26.3.1"}, "notes": ["A carrier's mass is the harmonic mean over directions.", "The distance to the next band is the least at one k-point, among the states within 0.1 eV of the edge.", "A density-of-states mass is that of one band with both spins which would hold as many carriers.", "The moments are held in their order, which a real crystal may have lost at 300 K. Another order, even of nearly the same energy, can halve or double a heavy mass.", "These masses can depend strongly on the U, and with the same U two codes differed by a quarter in one of our tests. Real carriers in such a crystal may hop as small polarons, which are left out.", "In reality an actinide's 5f bands are much changed by spin–orbit coupling and by correlation, which are left out, so the figures for any edge that is made of them are only a rough guide.", "Coordinates of k are in the reciprocal axes of the conventional cell.", "The remaining notes are on the crystal's structure and ground state.", "A partly filled 5f shell has several states in r²SCAN, and a calculation can end in one that is up to 0.1 eV per atom above the lowest, with another gap and another ranking of the magnetic orders.", "r²SCAN puts the filled 5f levels of plutonium too high and the empty ones too low, so the real gap may be much wider than r²SCAN's, as it was by 1.5 to 2 eV in our tests of three dioxides.", "r²SCAN+U can choose the wrong magnetic order, or give one to a crystal that really has none."], "caution": "Some of these results are doubtful; see the notes after them.", "structure": {"cell": {"a": 5.329, "c": 9.707}, "sites": [["Hg", "2b", 0, 0, 0], ["Fe", "2c", "1/3", "2/3", 0.25], ["Pu", "2d", "2/3", "1/3", 0.25], ["O", "12i", 0.0027, 0.363, 0.6399]], "relaxed_in": "r²SCAN+U (U = 2.5 eV on Fe)", "starting_structure": "a calculated one from the Alexandria database"}, "values": {"electron_mass_mₑ": 2.0, "electron_masses_by_direction_mₑ": {"in the ab plane": 1.8, "along c": 2.6}, "electron_density_of_states_mass_mₑ": 1.2, "effective_density_of_conduction_states_at_300_K_per_cm3": 3.4e+19, "conduction_bottom_at": "Γ", "distance_to_the_next_conduction_band_of_its_spin_eV": 0.1, "distance_to_the_conduction_bottom_of_the_other_spin_eV": 0.24, "hole_mass_mₑ": 7.8, "hole_masses_by_direction_mₑ": {"in the ab plane": 9.8, "along c": 5.5}, "hole_density_of_states_mass_mₑ": 12, "effective_density_of_valence_states_at_300_K_per_cm3": 1e+21, "valence_top_at": "near k = (0.46, −0.21, 0.27)", "distance_to_the_next_valence_band_of_its_spin_eV": 0.0, "distance_to_the_valence_top_of_the_other_spin_eV": 0.13}, "ground_state": {"method": "r²SCAN+U", "program": "dft", "energy_above_hull_meV_per_atom": 99, "magnetic_order": "ferromagnetic"}, "notes_on_the_results": {"notes": ["The gap of these bands, 1.02 eV, is well under HSE06's, 2.02, so their edges may be other states than the real ones, or have other shapes.", "The remaining notes are on the crystal's structure and ground state.", "The ground state's moments on plutonium are the spins alone, without the orbital moments that spin–orbit coupling brings. The real moments on plutonium, and their order, may be quite different, or they may vanish."], "on_the_method": {"known_error": "We have no test on magnets or on bands as narrow as its holes', whose masses depend strongly on the functional and the U, and whose real carriers often hop as small polarons."}}, "run_times": {"this_property": ["r²SCAN+U single point with band energies, 6 runs (18 atoms, 196 k-points, spin-polarised): from 24 s (bands at 40 k-points) to 57 s (bands at 320 k-points) on 16 vCPUs, summing to 3.9 min.", "BoltzTraP2, band interpolation and Boltzmann transport (18 atoms, 13 bands, 388 irreducible k-points): 8 s on 4 vCPUs (AMD EPYC).", "Together these used 63 vCPU-minutes."]}}